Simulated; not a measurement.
{"formula": "Y4Ge3", "space_group": "I-43d", "property": "plasma frequency and Fermi velocity", "method": {"name": "r²SCAN", "program": "The DFT code and BoltzTraP2 26.3.1", "known_error": "In our tests on 28 metals, its plasma frequencies missed the measured ones by 13% in the median and were mostly too high, most of all in the magnets Fe and FeSn, at 1.7 and 2.6 times the measured."}, "notes": ["BoltzTraP2 interpolated the bands from 1059 irreducible k-points. The sums over the Fermi surface are at 300 K, without spin–orbit coupling. The plasma frequency is Drude's, unscreened. All electrons are taken to have one mean free path λ, which isn't calculated. Correlations that make electrons heavier are left out."], "caution": "Some of these results are doubtful; see the notes after them.", "structure": {"cell": {"a": 8.847}, "sites": [["Y", "16c", 0.0648, 0.0648, 0.0648], ["Ge", "12a", 0.375, 0, 0.25]], "relaxed_in": "r²SCAN", "starting_structure": "a calculated one from the Alexandria database"}, "values": {"plasma_frequency_eV": 0.62, "rms_fermi_velocity_1e5_m_per_s": 2.98, "resistivity_times_mean_free_path_1e-16_ohm_m2": 527}, "ground_state": {"method": "r²SCAN", "program": "dft", "energy_above_hull_meV_per_atom": 0, "magnetic_order": "none"}, "notes_on_the_results": {"notes": ["In this method it has few carriers, whose number rests on a slight overlap of the bands, so these figures are only rough."]}, "run_times": {"this_property": ["r²SCAN single point with band energies, 2 runs (14 atoms, 5×5×5 k-mesh): 18 s (bands at 16 k-points) and 31 s (bands at 35 k-points) on 4 vCPUs (AMD EPYC).", "r²SCAN single point with band energies, 9 runs (14 atoms, 5×5×5 k-mesh): from 18 s (bands at 72 k-points) to 2.0 min (bands at 1,059 k-points) on 16 vCPUs (AMD EPYC), summing to 6.7 min.", "BoltzTraP2, band interpolation and Boltzmann transport, 6 runs (14 atoms, 9 bands): from 3 s (16 irreducible k-points) to 19 s (1,059 irreducible k-points) on 4 vCPUs (Intel Xeon), summing to 36 s.", "Together these used 1.9 vCPU-hours."]}}